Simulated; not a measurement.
{"formula": "ZrPt3Zn2", "space_group": "P-3m1", "property": "orbital make-up of the electronic states", "method": {"name": "r²SCAN, with Löwdin's projections of the states", "program": "our DFT code", "known_error": "In our tests on 61 crystals, our DFT code and VASP agreed within 0.05 eV on a centre and 1 point on a share nine times in ten, but another choice of orbitals often changes a share by 10 to 60% of itself, and typically moves a centre by 0.1 eV, or by 0.3 for an early metal's d and 0.7 for a metal's p."}, "notes": ["Our DFT code projects the states on free atoms' orbitals, made orthogonal by Löwdin's method, and our own script averages over energy, so counts and shares are approximate.", "A shell's centre is the mean energy of the middle 80% of its filled states, over all its element's atoms, and its marks are the means around their 10% and 90% points. Its count includes its share of the bonds, so a formally empty shell has one too.", "In our tests against measurement (in arXiv:1505.05245 and arXiv:2007.11150), r²SCAN put the d states of Zn and Cd 1.6 to 3.2 eV too high.", "Energies are from the Fermi level, and states are counted down to −12 eV, or −17 for Zr 4d and Zn 3d. A shell may have gaps between its marks, so its centre is a mean and needn't be a level. Weight in a distant band can pull a mark far out, and the centre too.", "Densities of states are of both spins, and are converged to about 5%, except beside narrow peaks and in dips. Those at the Fermi level are averaged over about 0.1 eV, so beside a steep edge they take in its tail.", "The rest of the states lies in shells that aren't named, such as most elements' outer s, or in no orbital, as between the atoms. Most metals' empty p shells aren't projected on, so their neighbours' counts and shares take in part of that weight.", "These states are calculated without spin–orbit coupling, which would split Pt 5d."], "structure": {"cell": {"a": 4.383, "c": 11.453}, "sites": [["Zr", "2d", "1/3", "2/3", 0.1765], ["Pt", "2c", 0, 0, 0.2821], ["Pt", "2d", "1/3", "2/3", 0.4244], ["Pt", "2d", "1/3", "2/3", 0.9343], ["Zn", "1a", 0, 0, 0], ["Zn", "1b", 0, 0, 0.5], ["Zn", "2d", "1/3", "2/3", 0.6634]], "relaxed_in": "r²SCAN", "starting_structure": "a calculated one from the Alexandria database"}, "values": {"filled_shells": {"Zr 4d": {"electrons_per_atom": 3.0, "centre_eV": -3.31, "lower_mark_eV": -6.2, "upper_mark_eV": -0.5}, "Pt 5d": {"electrons_per_atom": 9.2, "centre_eV": -3.62, "lower_mark_eV": -5.8, "upper_mark_eV": -1.9}, "Zn 3d": {"electrons_per_atom": 10.0, "centre_eV": -7.5, "lower_mark_eV": -7.8, "upper_mark_eV": -6.4}}, "states_at_the_fermi_level_per_eV_per_atom": 0.33, "mean_states_per_eV_per_atom_in_ranges_from_the_fermi_level": {"−1.5 to 0 eV": 0.39, "−0.3 to 0 eV": 0.38, "0 to 0.3 eV": 0.43, "0 to 1.5 eV": 0.43}, "shares_at_the_fermi_level_percent": {"Pt 5d": 31, "Zr 4d": 31, "Zn 3d": 1, "the rest": 38}, "states_at_the_fermi_level_per_eV_per_atom_of_its_element": {"Zr 4d": 0.61, "Pt 5d": 0.2, "Zn 3d": 0.008}}, "ground_state": {"method": "r²SCAN", "program": "our DFT code", "energy_above_hull_meV_per_atom": 78, "magnetic_order": "none"}, "notes_on_the_results": {"notes": ["Within 1.5 eV of the Fermi level the density of states, per eV and atom and averaged over about 0.1 eV, is highest (0.58) at +1.45 eV. Within 1.5 eV of the Fermi level it is lowest (0.29) at −1.10 eV."]}, "run_times": {"this_property": ["Our DFT code, r²SCAN single point with density of states (12 atoms, 243 k-points, 1,734-point k-mesh for the density of states): 60 s on 16 vCPUs (Intel Xeon)."]}}